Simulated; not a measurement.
{"formula": "BiO2", "space_group": "P4_2/mnm", "property": "electric field gradients and quadrupole couplings", "method": {"name": "r²SCAN", "program": "dft", "known_error": "In our tests on 74 crystals, 83 quadrupole couplings of various elements lay typically 10% from the measured ones, and within 25% four times in five, though small ones can be far off."}, "notes": ["The gradients are for atoms at rest. Vzz is the tensor's principal value of largest size. A coupling is the size of eQVzz/h, for the isotope's tabulated quadrupole moment Q (Stone, IAEA, INDC(NDS)-0833, 2021, and for Bi arXiv:2503.19488). The gradients are calculated with harder PAW data than usual, which can change the gradients at elements other than Bi by about a tenth.", "Spin–orbit coupling is left out, which can move the gradients at and beside Bi. In our tests it moved some heavy elements' by next to nothing, and Bi's in Bi₂Se₃ by over half."], "caution": "Some of these results are doubtful; see the notes after them.", "values": {"sites": {"Bi": {"Vzz_1e21_V_per_m2": 18.7, "asymmetry": 0.25, "Vzz_axis": "at right angles to c", "isotope": "209Bi", "quadrupole_coupling_size_MHz": 191, "highest_NQR_line_MHz": 31.7}, "O": {"Vzz_1e21_V_per_m2": -11.4, "asymmetry": 0.0, "isotope": "17O", "quadrupole_coupling_size_MHz": 7.04, "highest_NQR_line_MHz": 2.11}}}, "structure": {"cell": {"a": 5.105, "c": 3.53}, "sites": [["Bi", "2a", 0, 0, 0], ["O", "4f", 0.3072, 0.3072, 0]], "relaxed_in": "r²SCAN", "starting_structure": "a calculated one from the Materials Project"}, "ground_state": {"method": "r²SCAN", "program": "dft", "energy_above_hull_meV_per_atom": 96, "magnetic_order": "none"}, "notes_on_the_results": {"notes": ["By Löwdin's projections, Bi's p orbital along the axis of Vzz holds 0.51 electrons, and the two across it 0.55 each on average. These counts move charge from anions to cations, so they compare only between sites with like neighbours, and to about 0.03 electron. In our tests an imbalance of under 0.2 electron followed the gradient poorly.", "At O, a coarser mesh of k-points may change the gradient by up to a quarter, or by 0.04 × 10²¹ V/m² where it is small.", "The remaining notes are on the crystal's structure and ground state.", "The crystal's relaxation began in space group Imma with 12 atoms in the primitive cell, and ended within 0.03 Å of the higher symmetry of space group P4_2/mnm.", "The crystal lies 96 meV per atom above another structure of this formula, a measured one (COD 9009765) in space group C2/c.", "By the formula's charges, its Bi has a partly filled s shell, so in the real crystal those ions may split into two valences and open a gap. In our tests BaBiO₃, SrBiO₃ and BiO₂ were metals with one Bi site, but had gaps in lower forms with two."]}, "run_times": {"this_property": ["r²SCAN single point with electric field gradients (6 atoms, 4,096 k-points, 800 eV cutoff): 11 s on 16 vCPUs (AMD EPYC).", "r²SCAN single point with electric field gradients (6 atoms, 1,944 k-points, 800 eV cutoff): 25 s on 4 vCPUs (AMD EPYC).", "r²SCAN single point (6 atoms, 900 k-points): 9 s on 4 vCPUs (AMD EPYC).", "Together these used 5.2 vCPU-minutes."]}}